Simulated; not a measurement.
{"formula": "GeS", "space_group": "Pnma", "property": "point defect", "of": {"defect": "Sm on Ge's site"}, "method": {"name": "r²SCAN+rVV10 supercell at one k-point, searched from several starting structures in PBEsol, corrected for its size, and set against HSE06's band edges, with the 4f electrons of Sm held in the core, as many as Sm³⁺ has", "program": "VASP 6.6.1, with our DFT code for the band edges and the permittivity, and pydefect 0.10.1 for the correction", "known_error": "This sort of defect wasn't checked systematically, but donors' levels deeper than 0.1 eV were 0.4 eV from measured ones on average, and anion vacancies' 0.6 eV; any level at which the 4f shell of Sm gains or loses an electron is missing, and so is any charge that needs one; formation energies were 0.5 eV off for Schottky and Frenkel pairs, nearly all in halides, and a like calculation of neutral oxygen vacancies was 0.8 eV off."}, "notes": ["Charges from +1 to −1 were calculated, in a supercell of 48 atoms whose images lie 9.6 Å apart. There, at one mean-value k-point, away from Γ, VASP relaxed seven defect structures with PBEsol, and then, with r²SCAN+rVV10, the best at each charge that the defect held. A relaxation stops, often at its first step in the second functional, once it is predicted to gain under 4 meV more in the first or 8 meV in the second, and that gain is counted. One that runs out of steps may have up to 50 meV left. The size correction (after Kumagai and Oba) uses a static permittivity of 16 to 20 by axis.", "The 4f electrons of Sm are held in the core, so any band edge, level or trapping that they would bring is left out.", "A DX centre isn't ruled out, since the search has missed that deep state of charge −1 in other such donors. Only the nearest neighbours are listed, so longer bonds may be left out.", "The remaining notes are on the crystal's structure and ground state.", "The gap in r²SCAN+rVV10 is typically 20 to 30% too narrow, by our tests."], "structure": {"cell": {"a": 10.573, "b": 3.605, "c": 4.424}, "sites": [["Ge", "4c", 0.1244, 0.25, 0.1302], ["S", "4c", 0.3476, 0.25, 0.9902]], "relaxed_in": "r²SCAN+rVV10", "starting_structure": "a measured one from the Crystallography Open Database"}, "values": {"host_band_gap_eV": 1.69, "stable_charges": [1, 0], "further_charges_may_be_stable": true, "transition_levels": [{"charges": "+1/0", "above_valence_band_eV": 1.66, "below_conduction_band_eV": 0.03, "kind": "shallow donor"}], "formation_energy_with_fermi_level_at_valence_band_top_eV": {"+1": 0.26, "0": 1.92}, "formation_energy_with_fermi_level_in_mid_gap_eV": 1.1, "growth_for_these_energies": {"favours_the_defect": "most", "chemical_potentials_from_elements_at_0_K_eV": {"Sm": -5.29, "Ge": 0.0}, "in_equilibrium_with": ["the phases into which the crystal would decompose, in its place", "elemental Ge", "solid Sm₄Ge₃S₁₂ from the Materials Project"]}}, "ground_state": {"method": "r²SCAN+rVV10", "program": "our DFT code", "energy_above_hull_meV_per_atom": 20, "magnetic_order": "none"}, "notes_on_the_results": {"notes": ["Aligned by the mean electrostatic potential, HSE06's valence-band top lies 0.20 eV below r²SCAN+rVV10's, and its conduction-band bottom 0.21 eV above r²SCAN+rVV10's, whose gap is 1.28 eV with the supercell's settings. Unless it is said below, a deep level stays put while those edges move, so its depth changes by that edge's shift.", "The level (+1/0) is shallow: no deeper state of its electron was found by a search that began in PBEsol, and a hydrogen-like model with a calculated band mass of 0.74 free-electron masses binds it by roughly 0.032 eV.", "At a charge of +1, it has 6 S at 2.80 to 3.11 Å and 2 Ge at 3.07 Å, where Ge had 3 S at 2.43 Å, and lies 0.6 Å off the site.", "These energies put the crystal 20 meV per atom above its competing phases of other formulas, which is within the functional's error, so it is taken as level with them, which narrows the chemical potentials' range or fixes them."]}, "run_times": {"this_property": ["Our DFT code, r²SCAN single point, 2 runs (8 atoms): 4 s (60 k-points) and 7 s (240 k-points) on 4 vCPUs (AMD EPYC).", "Our DFT code, r²SCAN single point with band energies, 3 runs (8 atoms): from 4 s (60 k-points, bands at 14 k-points) to 10 s (60 k-points, bands at 100 k-points) on 4 vCPUs (AMD EPYC), summing to 21 s.", "Our DFT code, HSE06 single point with band energies (8 atoms, 96 k-points, bands at 3 k-points): 56 s on 16 vCPUs (AMD EPYC).", "Our DFT code, r²SCAN DFPT Γ-point phonons, permittivity and Born charges with their ground state (8 atoms, 120 k-points, 576-point k-mesh for the density and further k-points of its own for the field's response): 55 s on 16 vCPUs (AMD EPYC).", "pydefect, finite-size charge corrections, 6 runs: 2 s each on 4 vCPUs (AMD EPYC), summing to 12 s.", "Its runs, timed or not, include those on the perfect crystal, and any on an element, but not those behind its hull of competing phases."]}}